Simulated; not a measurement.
{"formula": "Li4Ca(BO3)2", "space_group": "Pnnm", "property": "band gap under pressure", "method": {"name": "r²SCAN, from cells of slightly less and more volume with the shape and atoms relaxed, at 0 K", "program": "dft", "known_error": "In our tests of r²SCAN on nine mostly stiff crystals without moments, the gap's dE/d ln V was on average 1.0 eV from the measured one and its dE/dP 7 meV per GPa, though a soft crystal's error per GPa can be many times that."}, "notes": ["The remaining notes are on the crystal's structure and ground state.", "The gap in r²SCAN is typically 20 to 30% too narrow, by our tests."], "structure": {"cell": {"a": 8.055, "b": 9.211, "c": 3.464}, "sites": [["Li", "4g", 0.169, 0.4523, 0], ["Li", "4g", 0.4854, 0.8019, 0], ["Ca", "2a", 0, 0, 0], ["B", "4g", 0.2274, 0.7098, 0], ["O", "4g", 0.0711, 0.6499, 0], ["O", "4g", 0.2526, 0.8584, 0], ["O", "4g", 0.3647, 0.6188, 0]], "relaxed_in": "r²SCAN", "starting_structure": "a calculated one from the Materials Project"}, "values": {"gap_slope_with_pressure_meV_per_GPa": 60.5, "gap_slope_with_log_volume_eV": -5.19, "least_direct_gap_slope_with_log_volume_eV": -5.36, "hydrostatic_bulk_modulus_GPa": 85.8}, "ground_state": {"method": "r²SCAN", "program": "dft", "energy_above_hull_meV_per_atom": 0, "band_gap_eV": 5.52, "magnetic_order": "none"}, "notes_on_the_results": {"notes": ["With 2% less and more volume (steps of 0.02 in ln V), and the shape and atoms relaxed, the pressure changes by +1.79 and −1.64 GPa, which is a bulk modulus of 85.8 GPa. Each 1% of volume changes a by 0.23%, b by 0.32% and c by 0.44%.", "The r²SCAN gap changes by +104 meV when squeezed and by −104 meV when stretched, so dE/d ln V is −5.19 eV and dE/dP is 60.5 meV per GPa.", "The least direct gap changes by +107 meV when squeezed and by −107 meV when stretched, so its dE/d ln V is −5.36 eV and its dE/dP is 62.5 meV per GPa."]}, "run_times": {"this_property": ["r²SCAN relaxation in a fixed cell, 8 runs (26 atoms, 144 k-points): from 10 s (4 steps) to 19 s (5 steps) on 16 vCPUs, summing to 1.9 min.", "r²SCAN single point with band energies, 3 runs (26 atoms, 40 k-points): from 9 s to 12 s (both of those: bands at 46 k-points) on 16 vCPUs (AMD EPYC), summing to 31 s.", "Together these used 38 vCPU-minutes."]}}